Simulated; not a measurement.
{"formula": "Ba3Bi2", "space_group": "I-42d", "property": "refractive index and optical absorption", "method": {"name": "r²SCAN+rVV10 by independent particles, moved to HSE06's gap, without excitons, local fields, phonons or spin–orbit coupling", "program": "dft"}, "notes": ["The remaining notes are on the crystal's structure and ground state.", "The ground state's band edges weren't searched for again with spin–orbit coupling, so its gap with that may be too wide. The ground state's two gaps alone don't show whether spin–orbit coupling has inverted the bands.", "Without spin–orbit coupling, the gap in r²SCAN+rVV10 of a compound of Pb, Bi or Po can be far wider than the real one, as it is in PbTe and Bi₂Te₃."], "caution": "Some of these results are doubtful; see the notes after them.", "values": {"refractive_index_at_589_nm": null, "onset_of_direct_absorption_at_1_per_μm_eV": null}, "structure": {"cell": {"a": 10.65, "c": 31.948}, "sites": [["Ba", "16e", 0.0685, 0.1814, 0.0663], ["Ba", "16e", 0.0727, 0.1868, 0.3921], ["Ba", "16e", 0.0833, 0.1592, 0.7326], ["Bi", "8c", 0, 0, 0.1654], ["Bi", "8d", 0.3795, 0.25, 0.125], ["Bi", "16e", 0.1405, 0.243, 0.2885]], "relaxed_in": "r²SCAN+rVV10", "starting_structure": "a guess, made by putting other elements into another crystal's structure, and relaxing or resizing it with learned potentials"}, "ground_state": {"method": "r²SCAN+rVV10", "program": "dft", "energy_above_hull_meV_per_atom": 0, "magnetic_order": "none"}, "notes_on_the_results": {"notes": ["The unshifted direct gap is under 0.15 eV. The dipoles grow as one over that gap, and a shift doesn't shrink them, so the absorption near the edge can be far too high. So none of the figures in these notes is given as a value.", "Optical spectrum by independent particles, in the DFT code with r²SCAN+rVV10, without excitons, local fields, phonons or spin–orbit coupling. Every transition is moved up by 0.20 eV, which makes the least direct gap 0.33 eV, as in HSE06. That is also its band gap. The calculated cell is nearly 3 copies of a smaller one, whose bands it folds together, so the least direct gap here may be an indirect gap of that smaller cell.", "The transition across r²SCAN+rVV10's least direct gap, at Γ in this cell's folded zone, is weak: its Kane energy 2|p|²/m is 0.71 eV, as a mean over polarisations (1.1 across c and 0.00 along c). That is summed over the 2 transitions within about 0.03 eV of the lowest. The first one at that point whose mean Kane energy is 1 eV or more lies 1.12 eV higher.", "Averaged over polarisations, absorption reaches 1 per μm (10⁴ cm⁻¹) at 0.45 eV, which is 0.12 eV above the band gap of 0.33 eV, and 10 per μm at 1.75 eV. At 589 nm (2.10 eV) it is 33 per μm.", "Some polarisation reaches 1 per μm at 0.37 eV, and at 0.52 eV all of them do, a spread of 0.15 eV. By axis, it is first reached at 0.37 eV across c and 0.52 eV along c.", "Up to 7 eV, the mean ε₂, smoothed by 0.1 eV, has peaks of 2.9 at 0.8 eV, 13 at 2.2 eV and 11 at 4.1 eV.", "With the ions held, the mean permittivity is 11.58 in the static limit, for a long-wave index of 3.40 and a birefringence of 0.196. At 589 nm the mean refractive index is 4.01 (4.00 across c and 4.04 along c), with a birefringence of 0.049. That photon's energy lies above the direct gap, so the index there is the real part of a complex one, and can change fast with the wavelength. The mean index doesn't rise from 656 nm to 486, where it is 4.19 and 3.02, so it has no Abbe number.", "Sunlight (AM1.5G) offers 68.4 mA/cm² above the band gap of 0.33 eV, of which a film 500 nm thick on a mirror, with no reflection at its front, absorbs 65.5. With only the radiative loss of a perfect absorber with that gap, the film's efficiency would be 6.1%.", "The shift exceeds the gap that it corrects, so the strength of the absorption near the edge is uncertain. With Bi, spin–orbit coupling could lower the edge by anything from almost nothing to about 1.2 eV, and no value from this spectrum is corrected for that. If p, d or f levels of Bi form a band edge, spin–orbit coupling mixes them, which can brighten a weak or forbidden transition, though not one that parity forbids, and can shrink the spread between polarisations."], "on_the_method": {"known_error": "Our tests don't cover a spectrum that fails its checks."}}, "run_times": {"this_property": ["HSE06 single point (40 atoms, 9 k-points): 2.8 min on 32 vCPUs (Intel Xeon).", "HSE06 single point with band energies, 2 runs (40 atoms, 9 k-points, bands at 4 k-points): 3.5 to 5.9 min each on 32 vCPUs (Intel Xeon).", "r²SCAN+rVV10 single point with independent-particle optics (40 atoms, 32 k-points, 655 bands, k·p interpolation between the k-points): 11 min on 16 vCPUs (AMD EPYC).", "r²SCAN+rVV10 single point with independent-particle optics (40 atoms, 32 k-points, 1 k-point for the optics, 177 empty bands): 5.0 min on 16 vCPUs (Intel Xeon).", "Together these used 11 vCPU-hours."]}}